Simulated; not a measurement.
{"fragment": "SiH2Cl", "formula": "SiH2Cl", "face": "Rh(211)", "about": "Part of a network of reactions for the thermal atomic layer deposition of Rh on itself. The slab was cut from the crystal at rev-vdW-DF2's lattice (a = 3.811 Å), and is 8.4 Å thick, with its lowest 50% of atoms held. It has (111) terraces three atoms wide, between (100) steps. In rev-vdW-DF2's tests of this slab with Cl, CO and an adatom, a finer k-mesh than the energies' moved an energy of adsorption by up to 0.02 eV (1.3%), a wider cell (where the site was the same) by 0.006 eV (0.4%), and more held layers by 0.03 eV (1.7%), where the percentages are of those energies' mean size. The clean slab has no moment in rev-vdW-DF2, but r²SCAN+rVV10 has a magnetic state that is 2 meV an atom lower, which isn't used.", "method": "Plane-wave PAW DFT. rev-vdW-DF2 made the structures and vibrations, from starts that learned potentials proposed, and r²SCAN+rVV10, optB88-vdW and RPBE are single points on those structures. optB88-vdW is close kin to rev-vdW-DF2, so their agreement shows little, and RPBE has no dispersion, so it binds large fragments too weakly. A star marks what is adsorbed. Each fragment is alone in its cell on a clean face, where a film that grows is crowded and rough. Energies are electronic, with no zero-point energy unless they say so. The slab is Rh72, with its lowest 36 atoms held, in a cell of 1.07 nm² by 25 Å, with a dipole correction. Its k-mesh is 2×2 shifted for structures and 3×3 for energies, which are extrapolated from a Gaussian smearing of 0.2 eV. Each energy had a search for lower electronic states. rev-vdW-DF2's also tested for a magnet, and the other methods have spin only where it found one. Free molecules and solids were relaxed in rev-vdW-DF2 too, in cells and meshes of their own, and each method has one cutoff for them and the slab. Atoms count as bonded within 1.22 times the sum of their covalent radii plus 0.1 Å, and hollows of different stacking aren't told apart. Wavenumbers are with the slab held still, so by the reduced mass the stretch of a bond to one of its atoms is too low, by up to about half where that atom is much the lighter.", "search": "The learned potential PET-MAD relaxed 40 starts, which were made by docking it at random sites. It then tried 16 changes to the lowest. Another learned potential relaxed 96 more starts. DFT relaxed 3 of the proposed structures.", "known_errors": ["Against 9 binding energies of H, O and small molecules on Ru, Rh and Ir, derived from measurements, the mean absolute error was 0.33 eV (29% of the mean size) in rev-vdW-DF2, 0.49 (43%) in r²SCAN+rVV10, 0.33 (29%) in optB88-vdW and 0.29 (25%) in RPBE. In rev-vdW-DF2, all of them were too strong. RPBE's error is mostly that of NH₃ and two alkanes, which it binds too weakly or not at all. In rev-vdW-DF2, 7 differences between them of over 0.2 eV (0.61 on average) were 25% off, and 100% had the right sign. So rev-vdW-DF2 missed our pass mark (0.2 eV and 25%, with differences under 50% off and 85% right in sign). Trends between faces are barely tested. No measured case had a halogen, a precursor or a large ligand, or was on Mo or a compound.", "A random 75 early fragments were searched again, about three times as hard and from another seed. In rev-vdW-DF2 that found a state over 0.1 eV lower (3% of a mean formation energy) in 6 of them, by at most 0.8 eV. The larger ones among them had had about 50 to 65 starts on PET-MAD, where later ones have 112."], "first_starts_that_became_something_else_on_PET-MAD": {"SiCl* + 2 H*": 22, "SiH* + Cl* + H*": 9, "SiHCl* + H*": 1, "Cl* + 2 H* + Si*": 1}, "formation_energy_eV": {"reaction": "SiH4(g) + HCl(g) → SiH2Cl* + 1.5 H2(g)", "rev-vdW-DF2": -3.09, "r²SCAN+rVV10": -3.46, "optB88-vdW": -2.98, "RPBE": -2.26, "range": "1.20 eV, 41% of their mean size (0.48 eV without RPBE)", "signs": "agree"}, "in_rev-vdW-DF2": {"bonded": "Si to 3 Rh; H to 1 Rh; Cl to 1 Rh", "bonds_to_the_slab_Å": {"Si1–Rh(s)": [2.29, 2.32, 2.57], "H3–Rh(s)": [1.64], "Cl4–Rh(s)": [2.45]}, "own_bonds_Å": {"Si1–H2": 1.49, "Si1–Cl4": 2.23}, "bader_charge_e": 0.43, "bader_charges_e": {"Si1": 1.85, "H2": -0.6, "H3": -0.2, "Cl4": -0.61}, "work_function_eV": {"clean": 5.15, "with_it": 5.13}, "d_band_centre_of_the_bonded_atoms_when_clean_eV": -1.68, "largest_move_of_a_slab_atom_Å": 0.14, "wavenumbers_cm-1": "34 74 168 210 287 318 348 404 604 722 1772 2131", "structure_Å": "Si1 0.00 0.00 1.48; H2 -0.22 -0.91 2.64; H3 1.90 0.18 1.72; Cl4 -0.62 1.89 2.50; Rh(s) -0.76 -0.52 -0.65; Rh(s) -0.42 2.11 0.07; Rh(s) 1.79 0.31 0.09"}, "doubts": ["Some of these results are doubtful; see the notes after them."], "notes_on_the_results": {"doubts": ["In DFT 1 of its 3 starts didn't stay whole, and the lowest of those became SiCl* + 2 H*, so this minimum may be a high and short-lived one, whose energy is no guide to how strongly the face binds it."]}, "run_times": ["a search for a fragment's poses with the learned potential PET-MAD (76 atoms): 239 s on 16 vCPUs (AMD EPYC).", "relaxations with a learned potential, and not DFT (76 atoms): 24 s on one shared H100.", "rev-vdW-DF2 relaxation of a slab, 4 runs (72 to 76 atoms): 34 to 199 s each on 16 vCPUs (AMD EPYC, Intel Xeon).", "rev-vdW-DF2 single point on a slab, with a search for lower electronic states, 3 runs (72 to 76 atoms): 25 to 471 s each on 16 vCPUs (AMD EPYC, Intel Xeon).", "r²SCAN+rVV10 single point on a slab, with a search for lower electronic states, 2 runs (72 to 76 atoms): 122 to 391 s each on 16 vCPUs (AMD EPYC, Intel Xeon).", "optB88-vdW single point on a slab, with a search for lower electronic states, 2 runs (72 to 76 atoms): 38 to 53 s each on 16 vCPUs (AMD EPYC).", "RPBE single point on a slab, with a search for lower electronic states, 2 runs (72 to 76 atoms): 29 to 112 s each on 16 vCPUs (AMD EPYC, Intel Xeon).", "rev-vdW-DF2 force constants of an adsorbate by finite differences in the DFT code (76 atoms): 1,298 s on 16 vCPUs (Intel Xeon)."]}